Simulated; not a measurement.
{"formula": "Zn2WO4", "space_group": "C2/c", "property": "point defect", "of": {"defect": "Al on Zn's site"}, "method": {"name": "r²SCAN supercell at one k-point, searched from several starting structures in PBEsol, relaxed in VASP, given its energies by single points in our DFT code, corrected for its size, and set against HSE06's band edges", "program": "VASP 6.6.1 for the supercells' structures, with our DFT code for their energies, our DFT code for the band edges and the permittivity, and pydefect 0.10.1 for the correction", "known_error": "Twenty donors' levels were 0.15 eV from measured ones on average, but the seven deeper than 0.1 eV were 0.4 off and the worst 1.4; formation energies were 0.5 eV off for Schottky and Frenkel pairs, nearly all in halides, and a like calculation of neutral oxygen vacancies was 0.8 eV off. All those tests but the oxygen vacancies' had VASP's energies for the supercells, and not our DFT code's. The cells weren't relaxed again in our DFT code, which would usually change the energies only slightly. A capture's relaxation and emission peak are more sensitive to that."}, "notes": ["Charges from +1 to −3 were calculated, in a supercell of 70 atoms whose images lie 10.2 Å apart. There, at one mean-value k-point, away from Γ, VASP relaxed 20 defect structures with PBEsol, and then, with r²SCAN, the best at each charge that the defect held. A relaxation stops, often at its first step in the second functional, once it is predicted to gain under 4 meV more in the first or 8 meV in the second, and that gain is counted. One that runs out of steps may have up to 50 meV left. The size correction (after Kumagai and Oba) uses a static permittivity of 13 to 31 by axis.", "The remaining notes are on the crystal's structure and ground state.", "The gap in r²SCAN is typically 20 to 30% too narrow, by our tests."], "caution": "Some of these results are doubtful; see the notes after them.", "structure": {"cell": {"a": 7.924, "b": 10.906, "c": 4.787, "beta": 115.23}, "sites": [["Zn", "8f", 0.1433, 0.1192, 0.4662], ["W", "4e", 0, 0.6029, 0.25], ["O", "8f", 0.1522, 0.4502, 0.1577], ["O", "8f", 0.1512, 0.2948, 0.676]], "relaxed_in": "r²SCAN", "starting_structure": "a calculated one from the Open Quantum Materials Database"}, "values": {"host_band_gap_eV": 1.87, "stable_charges": null, "transition_levels": [{"charges": "+1/0", "above_valence_band_eV": 1.31, "below_conduction_band_eV": 0.56, "kind": "electron localised at the defect"}, {"charges": "0/-1", "above_valence_band_eV": null, "below_conduction_band_eV": null}], "formation_energy_with_fermi_level_at_valence_band_top_eV": {"+1": 1.18, "0": 2.5, "-1": null}, "formation_energy_with_fermi_level_in_mid_gap_eV": 2.12, "growth_for_these_energies": {"favours_the_defect": "most", "chemical_potentials_from_elements_at_0_K_eV": {"Al": -3.69, "Zn": -0.07}, "in_equilibrium_with": ["the phases into which the crystal would decompose, in its place", "elemental W", "solid ZnO from the Materials Project", "solid Zn₂W₃O₈ from our own calculations", "solid ZnAl₂O₄ from the Materials Project"]}, "unpaired_electrons": {"+1": 0, "0": 1, "-1": 0}, "capture_of_a_carrier": {"charge_before": 0, "captures": "hole", "zero_phonon_line_eV": 1.31, "relaxation_energy_eV": 0.61, "mean_phonon_energy_meV": 68, "huang_rhys_factor": null, "classical_barrier_to_nonradiative_capture_eV": 0.2, "emission_peak_if_radiative_eV": 0.7, "emission_width_at_300_K_eV": 0.51}}, "ground_state": {"method": "r²SCAN", "program": "our DFT code", "energy_above_hull_meV_per_atom": 92, "magnetic_order": "none"}, "notes_on_the_results": {"notes": ["Aligned by the mean electrostatic potential, HSE06's valence-band top lies 0.14 eV below r²SCAN's, and its conduction-band bottom 0.36 eV above r²SCAN's, whose gap is 1.37 eV with the supercell's settings. These values leave out spin–orbit coupling, which narrows the ground state's gap by 0.05 eV. Unless it is said below, a deep level stays put while those edges move, so its depth changes by that edge's shift.", "The formation energies and levels are from single points in our DFT code with r²SCAN, at the same k-point, on the structures that VASP relaxed: the perfect cell's and the defect's at charges of +1, 0, −1, −2 and −3, and also as the trapped electron distorts it. The elements' energies are our DFT code's too, as the chemical potentials are. The structures, the spins, the orbitals that decide which states count and the relaxation that follows a capture are VASP's. So are r²SCAN's own gap and band edges above, and the energy by which the perfect crystal traps a carrier, which therefore compares only roughly with the energies here.", "At the level (+1/0) the electron is localised on a single W (one with 6 O neighbours). Its energy is taken from the orbital that it fills, in the distorted cell with that orbital empty, since r²SCAN would spread it out, and moves with the conduction-band bottom from r²SCAN to HSE06.", "At a charge of +1, it has 3 O at 1.83 Å and 1 Zn at 2.48 Å, where Zn had 3 O at 1.99 to 2.22 Å and 1 Zn at 2.33 Å, and lies 0.4 Å off the site. At a charge of −2, with one unpaired electron and 61% of the atoms' spin on one W, it has 4 O at 1.82 to 2.10 Å and 1 Zn at 2.45 Å, where Zn had 3 O at 1.99 to 2.22 Å and 1 Zn at 2.33 Å. At a charge of −3, it has 4 O at 1.81 to 2.05 Å and 1 Zn at 2.45 Å, where Zn had 3 O at 1.99 to 2.22 Å and 1 Zn at 2.33 Å, and lies 0.3 Å off the site. At a charge of 0 the defect has the localised electron. 68% of its orbital is on one W, with 8% on one O nearby. The W's 6 bonds to O, of 1.76 to 2.23 Å, change by between −0.06 and +0.12 Å. Farther out, one Zn at 3.92 Å moves most, by 0.31 Å inwards.", "These energies put the crystal 92 meV per atom above its competing phases of other formulas, so it is taken as level with them, which narrows the chemical potentials' range or fixes them.", "At a charge of 0 the defect can capture a hole from the valence-band top, which frees 1.31 eV. The atoms then move, by 3.3 amu^½ Å in mass-weighted distance, and give 0.61 eV to phonons, so the emission peaks at 0.70 eV. Of that relaxation, 0.18 eV is the correction for the cell's size, mostly for the ions' polarisation beyond it. The motion and its forces are only those within the cell. By the forces that set off that motion, the phonons' mean energy is 68 meV, and so the Huang–Rhys factor is 9.0. That makes the band 0.48 eV wide at half its height in the cold, and 0.51 eV at 300 K. The two states' parabolas cross 0.20 eV up, which is the classical barrier to capture without light. Any error in HSE06's gap passes into these energies. Stiff modes rule the phonons' mean energy, and far softer ones the atoms' motion, so that Huang–Rhys factor can't be trusted. In our tests in GaN, this method's emission peaks were 0.15 to 0.9 eV too low.", "At a charge of −2, but for the move of the conduction-band bottom to HSE06's, electrons are bound hardly more deeply than in the perfect crystal, if at all, and may lie on the host. So that charge isn't counted. The closed shell at a charge of −1 came out unstable beside a stable open one, from whose structure it wasn't started. So a lower form or spin of it may have been missed, and its energy and levels aren't settled. By this method an electron also traps itself in the perfect crystal, by 0.22 eV, so no more than the rest of its depth binds it to the defect. Whether a charge more negative than −1 is stable isn't known, since that turns on an energy that this method can't give.", "These numbers aren't settled, and are only for information. The charges that came out stable are +1, 0, −2 and −3. With the Fermi level at the valence-band top, the formation energy came out at 4.36 eV at a charge of −1, 5.86 eV at −2 and 7.64 eV at −3. Counted from the valence-band top, the runs put the level (0/−2) at 1.68 eV and the level (−2/−3) at 1.78 eV.", "O₂ is taken as no richer than at 1000 K and 1 bar, and all else is at 0 K. No growth is in equilibrium with so unstable a crystal. Its own atoms' chemical potentials are on average 0.09 eV higher than those that are used, and one element's may be many times that, which would shift the formation energies, but not the levels.", "Its structure at a charge of −1 isn't described here, and may differ by bonds that are broken or made. This Al has its usual valence at a charge of +1, so at −2 and −3 the last electrons may be trapped on the host's atoms beside it. Only the nearest neighbours are listed, so longer bonds may be left out."]}, "run_times": {"this_property": ["Our DFT code, r²SCAN single point (14 atoms, 60 k-points): 7 s on 4 vCPUs (AMD EPYC).", "Our DFT code, HSE06 single point with band energies (14 atoms, 90 k-points, bands at 4 k-points): 2.4 min on 16 vCPUs (AMD EPYC).", "Our DFT code, r²SCAN single point with band energies (14 atoms, 96 k-points, bands at 4 k-points): 11 s on 4 vCPUs (AMD EPYC).", "Our DFT code, r²SCAN DFPT Γ-point phonons, permittivity and Born charges with their ground state (14 atoms, 144 k-points, further k-points of its own for the field's response): 2.7 min on 16 vCPUs (AMD EPYC).", "pydefect, finite-size charge corrections, 30 runs: 2 to 3 s each on 4 vCPUs (AMD EPYC), summing to 71 s.", "Our DFT code, r²SCAN single point, 7 runs (70 atoms, 1 k-point): from 20 s to 43 s (spin-polarised) on 4 vCPUs (Intel Xeon), summing to 3.0 min.", "Our DFT code, r²SCAN single point with band energies (14 atoms, 96 k-points, bands at 15 k-points): 23 s on 4 vCPUs (Intel Xeon).", "Its runs, timed or not, include those on the perfect crystal, and any on an element, but not those behind its hull of competing phases."]}}